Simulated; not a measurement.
{"title": "The residual resistivity of Al (fcc) with B between the sites, 2.9 for each 100 of all its sites", "composition, at.%": {"Al": 97.2, "B": 2.8}, "the perfect crystal": "Al (fcc), Fm-3m (225)", "series": ["The residual resistivity of Al (fcc) with B between the sites", "The residual resistivity of Al (fcc) with defects, about 3 for each 100 of all the crystal's sites", "The residual resistivity of conductors with B between the sites, about 3 for each 100 of all the crystal's sites"], "method": "The Kubo–Greenwood formula, summed by our own script on the levels and velocities of plane-wave PAW DFT in VASP 6.6.1, in r²SCAN, PBEsol and LDA, all on structures that PBEsol relaxed at 520 eV on 2×2×2 k-points. Each method has one self-consistent run on each cell, on 8 other inequivalent k-points, at 400 eV, with a Gaussian smearing of 0.1 eV and the PBE PAW datasets B and Al. The runs have no spin, and no moments were tried. A periodic cell conducts perfectly by itself, so each one's conductivity, as a mean over directions, was summed with an added scattering rate η of 0.1 to 0.5 eV (a Lorentzian's half width), and fitted to 1/(ρ + aη) + cη. The result is the cells' mean ρ, and the extrapolation is our own. The atoms are at rest, so it leaves out phonons, as well as grain boundaries, surfaces, spin–orbit coupling and localisation beyond the cell.", "structures found by": "Three supercells of different shapes each had 208 Al sites. In each, 6 B atoms were put at random, but at least 2.45 Å apart, on images of one place. That place is the lowest that the learned potential PET-MAD found for a lone one, by relaxing it from 3 holes and points between neighbours. Each cell was shaken and relaxed on PET-MAD, and PBEsol then relaxed its atoms and its cell. The disorder is frozen in, and wasn't annealed. We didn't calculate whether the crystal would hold so much, or would hold it in this form, so a real film may instead have other defects, clusters or a second phase.", "our tests": "We compared about 680 of our results with about 3 defects for each 100 sites, in PBEsol, with the dilute limit by another method and program, which they needn't match exactly. In hosts with ample carriers, about 530 defects with no spin gave a median of 0.99 times that limit, with four fifths between 0.78 and 1.22 times, and all between 0.3 and 2.5. Another 70 weak scatterers, whose limit is under 5 µΩ·cm, gave 0.8 to 2.3 times, and 34 that were run with spin 0.2 to 1.9. In semimetals and other hosts with few carriers, 46 gave 0.1 to 3.3 times. That leaves out the cases that we call unresolved and ten whose guests lay in another place, and no larger amount was compared. The functionals share these errors, so their spread is no bound on them.", "lab check": "This method narrowly passed its lab check on crystals. r²SCAN (or PBEsol, for three with moments) was off by a factor of 1.32 on average, where our limit for passing is 1.35, against the measured residual resistivities of 21 crystals with 2 to 26% of vacancies or solutes. It gave 0.6 to 1.3 times the measured value, but 3.5 times for one nitride whose perfect crystal is unstable. It put in the right order all ten pairs that differ only in amount, and whose measured values differ by over 20%. None had interstitials or exchanged atoms, and none was of NiAl, TiN, Ru, Mo, Rh or Ir.", "results": {"r²SCAN": {"the residual resistivity, in µΩ·cm": 8.0, "the same from each cell alone, µΩ·cm": [7.8, 7.7, 8.4], "the same from η of 0.2 to 0.6 eV, µΩ·cm": 8.6, "the same for the perfect crystal, which should give zero, µΩ·cm": 0.0, "states at the Fermi level, per eV and atom": 0.37, "the perfect crystal's states there": 0.41}, "PBEsol": {"the residual resistivity, in µΩ·cm": 7.0, "the same from each cell alone, µΩ·cm": [6.7, 6.8, 7.5], "the same from η of 0.2 to 0.6 eV, µΩ·cm": 7.6, "the same for the perfect crystal, which should give zero, µΩ·cm": 0.1, "states at the Fermi level, per eV and atom": 0.4, "the perfect crystal's states there": 0.43}, "LDA": {"the residual resistivity, in µΩ·cm": 6.9, "the same from each cell alone, µΩ·cm": [6.5, 6.6, 7.4], "the same from η of 0.2 to 0.6 eV, µΩ·cm": 7.4, "the same for the perfect crystal, which should give zero, µΩ·cm": 0.1, "states at the Fermi level, per eV and atom": 0.4, "the perfect crystal's states there": 0.42}}, "the methods' range, as % of their mean": 15, "the resistivity over the number of defects for each 100 of all the sites, µΩ·cm": {"r²SCAN": 2.8, "PBEsol": 2.4, "LDA": 2.4}, "each element's rough share of the states at the Fermi level within the atoms' spheres, in r²SCAN, %": {"Al": 95, "B": 5}, "the relaxed cells, in PBEsol": {"density, g/cm³": 2.75, "the perfect crystal's density, g/cm³": 2.76, "swelling over the perfect crystal with as many sites, % by volume (unsure by 0.5 points or more)": 1.8, "a guest's mean number of host atoms within 1.25 times its distance from the second nearest": {"Al": 6.0}, "the largest principal strain of any cell against the perfect crystal, at equal volumes, % (unsure by up to 2 points)": 0.2, "rms move of the atoms from their sites, Å": 0.07, "shortest and typical distance from an atom of the first element to the nearest of the second, Å": {"B–B": [3.17, 5.31], "B–Al": [2.09, 2.12], "Al–Al": [2.7, 2.78]}}, "the first cell": {"vectors, Å": [[4.047, -10.079, 10.078], [4.052, -8.095, -12.128], [14.17, 6.056, 0.006]], "atoms, Å": [["B", 14.03, -1.89, -6.05], ["B", 16.3, -4.17, -6.06], ["B", 4.03, -6.05, 4.02], ["B", 14.18, -14.14, -2.04], ["B", 8.1, -16.18, -2.03], ["B", 8.14, -10.12, -0.01], ["Al", 18.23, -4.06, -10.1], ["Al", 18.27, -6.12, -8.14], ["Al", 18.24, -8.12, -6.07], ["Al", 16.23, -12.08, -4.09], ["Al", 18.21, -10.1, -4.06], ["Al", 20.22, -8.08, -4.09], ["Al", 16.32, -14.14, -2.05], ["Al", 18.21, -12.12, -2.02], ["Al", 20.12, -10.09, -2.04], ["Al", 12.18, -6.12, -10.08], ["Al", 14.16, -4.07, -10.09], ["Al", 16.17, -2.05, -10.06], ["Al", 10.13, -10.11, -8.09], ["Al", 12.15, -8.1, -8.09], ["Al", 14.15, -6.11, -8.13], ["Al", 16.22, -4.09, -8.2], ["Al", 10.15, -12.08, -6.06], ["Al", 12.16, -10.1, -6.09], ["Al", 14.16, -8.08, -6.09], ["Al", 16.23, -6.28, -6.08], ["Al", 18.41, -4.06, -6.07], ["Al", 10.18, -14.12, -4.11], ["Al", 12.13, -12.08, -4.1], ["Al", 14.18, -10.09, -4.08], ["Al", 16.2, -8.1, -4.03], ["Al", 18.25, -6.11, -4.01], ["Al", 10.24, -16.2, -2.05], ["Al", 12.04, -14.14, -2.04], ["Al", 14.17, -11.99, -2.05], ["Al", 16.2, -10.1, -2.03], ["Al", 18.21, -8.07, -2.02], ["Al", 16.19, -12.08, 0.01], ["Al", 18.2, -10.08, 0.0], ["Al", 20.2, -8.03, 0.01], ["Al", 6.12, -8.14, -10.08], ["Al", 8.08, -6.13, -10.05], ["Al", 10.11, -4.07, -9.98], ["Al", 6.08, -10.11, -8.11], ["Al", 8.11, -8.11, -8.07], ["Al", 10.13, -6.11, -8.07], ["Al", 12.13, -4.08, -8.11], ["Al", 14.13, -2.0, -8.19], ["Al", 16.2, 0.03, -8.1], ["Al", 6.06, -12.12, -6.05], ["Al", 8.09, -10.09, -6.05], ["Al", 10.13, -8.1, -6.06], ["Al", 12.16, -6.06, -6.07], ["Al", 14.13, -4.07, -6.06], ["Al", 16.21, -1.99, -6.06], ["Al", 8.11, -12.11, -4.08], ["Al", 10.13, -10.09, -4.05], ["Al", 12.15, -8.08, -4.07], ["Al", 14.13, -6.1, -4.01], ["Al", 16.22, -4.07, -3.92], ["Al", 8.12, -14.03, -2.08], ["Al", 10.18, -12.13, -2.08], ["Al", 12.15, -10.08, -2.07], ["Al", 14.17, -8.09, -2.03], ["Al", 16.18, -6.07, -2.03], ["Al", 18.24, -4.04, -2.04], ["Al", 8.11, -16.13, 0.11], ["Al", 10.18, -14.12, 0.03], ["Al", 12.12, -12.09, 0.0], ["Al", 14.15, -10.08, -0.01], ["Al", 16.18, -8.07, -0.02], ["Al", 18.21, -6.05, -0.03], ["Al", 14.14, -12.09, 1.98], ["Al", 16.11, -10.02, 1.97], ["Al", 18.19, -8.05, 1.98], ["Al", 4.08, -8.06, -8.12], ["Al", 6.09, -6.07, -8.06], ["Al", 8.11, -4.07, -8.06], ["Al", 6.08, -8.06, -6.06], ["Al", 8.11, -6.07, -6.06], ["Al", 10.13, -4.07, -6.07], ["Al", 11.92, -1.99, -6.05], ["Al", 14.12, 0.22, -6.05], ["Al", 6.08, -10.1, -4.03], ["Al", 8.1, -8.07, -4.05], ["Al", 10.12, -6.06, -4.06], ["Al", 12.11, -4.08, -4.01], ["Al", 14.14, -1.99, -3.91], ["Al", 16.22, 0.03, -4.0], ["Al", 6.05, -12.15, -2.07], ["Al", 8.11, -10.1, -2.15], ["Al", 10.16, -8.03, -2.07], ["Al", 12.15, -6.06, -2.02], ["Al", 14.16, -4.05, -2.03], ["Al", 16.21, -2.01, -2.03], ["Al", 8.12, -12.26, 0.01], ["Al", 10.26, -10.07, -0.02], ["Al", 12.16, -8.05, -0.01], ["Al", 14.17, -6.05, -0.01], ["Al", 16.2, -4.04, -0.03], ["Al", 8.11, -14.12, 2.04], ["Al", 10.17, -12.15, 2.05], ["Al", 12.16, -10.08, 2.02], ["Al", 14.14, -8.04, 2.01], ["Al", 16.19, -6.05, 2.0], ["Al", 18.22, -4.05, 2.0], ["Al", 14.14, -10.04, 4.04], ["Al", 16.15, -8.02, 4.02], ["Al", 18.21, -6.05, 4.02], ["Al", 4.04, -6.08, -6.05], ["Al", 6.08, -4.05, -6.04], ["Al", 8.12, -2.03, -6.05], ["Al", 4.08, -8.05, -4.02], ["Al", 6.09, -6.06, -4.05], ["Al", 8.12, -4.04, -4.05], ["Al", 10.1, -2.02, -4.0], ["Al", 12.08, 0.06, -3.98], ["Al", 14.16, 2.04, -4.01], ["Al", 6.05, -8.05, -2.05], ["Al", 8.11, -6.06, -2.05], ["Al", 10.12, -4.05, -2.03], ["Al", 12.12, -2.02, -2.02], ["Al", 14.16, 0.03, -2.02], ["Al", 5.98, -10.1, -0.01], ["Al", 8.11, -7.96, -0.01], ["Al", 10.14, -6.05, -0.01], ["Al", 12.15, -4.03, -0.01], ["Al", 14.17, -2.02, -0.04], ["Al", 16.18, 0.01, -0.01], ["Al", 6.04, -12.14, 2.05], ["Al", 8.11, -10.1, 2.13], ["Al", 10.16, -8.03, 2.04], ["Al", 12.13, -6.03, 2.0], ["Al", 14.16, -4.04, 1.99], ["Al", 16.15, -2.06, 1.96], ["Al", 8.11, -12.12, 4.04], ["Al", 10.16, -10.1, 4.02], ["Al", 12.14, -8.04, 4.04], ["Al", 14.14, -6.03, 4.02], ["Al", 16.17, -4.05, 4.01], ["Al", 14.15, -8.04, 6.05], ["Al", 16.18, -6.04, 6.04], ["Al", 18.21, -4.06, 6.05], ["Al", 2.04, -4.05, -6.05], ["Al", 4.06, -4.05, -4.04], ["Al", 6.1, -2.03, -4.04], ["Al", 8.1, -0.01, -4.04], ["Al", 4.05, -6.05, -2.01], ["Al", 6.09, -4.05, -2.03], ["Al", 8.09, -2.03, -2.01], ["Al", 10.11, -0.01, -2.01], ["Al", 12.13, 2.03, -2.0], ["Al", 14.16, 4.02, -2.02], ["Al", 4.05, -8.07, -0.02], ["Al", 6.09, -6.05, -0.02], ["Al", 8.1, -4.05, -0.01], ["Al", 10.12, -2.04, -0.01], ["Al", 12.14, -0.01, -0.02], ["Al", 14.16, 2.03, 0.0], ["Al", 6.08, -8.08, 2.0], ["Al", 8.11, -6.05, 2.01], ["Al", 10.12, -4.03, 2.01], ["Al", 12.16, -2.03, 1.99], ["Al", 14.16, -0.01, 1.97], ["Al", 6.07, -10.1, 4.03], ["Al", 8.11, -8.07, 4.02], ["Al", 10.11, -6.03, 4.04], ["Al", 12.13, -4.03, 4.02], ["Al", 14.15, -2.04, 4.01], ["Al", 16.07, -0.04, 4.02], ["Al", 6.07, -12.12, 6.03], ["Al", 8.12, -10.1, 6.01], ["Al", 10.12, -8.08, 6.03], ["Al", 12.15, -6.03, 6.04], ["Al", 14.15, -4.03, 6.03], ["Al", 16.15, -2.08, 6.08], ["Al", 12.17, -8.1, 8.02], ["Al", 14.16, -6.04, 8.05], ["Al", 16.15, -4.07, 8.05], ["Al", 2.02, -4.03, -2.02], ["Al", 4.06, -2.03, -2.04], ["Al", 6.08, -0.01, -2.05], ["Al", 4.06, -4.02, -0.02], ["Al", 6.08, -2.01, -0.02], ["Al", 8.1, -0.02, 0.0], ["Al", 10.11, 1.99, 0.0], ["Al", 12.11, 4.03, 0.03], ["Al", 4.05, -6.05, 1.87], ["Al", 6.12, -4.0, 1.97], ["Al", 8.11, -2.01, 2.01], ["Al", 10.14, -0.02, 2.0], ["Al", 12.14, 2.0, 2.0], ["Al", 4.04, -8.2, 4.02], ["Al", 6.18, -6.05, 4.02], ["Al", 8.1, -4.01, 4.03], ["Al", 10.13, -2.0, 4.02], ["Al", 12.16, -0.02, 3.99], ["Al", 6.12, -8.11, 6.05], ["Al", 8.1, -6.04, 6.04], ["Al", 10.13, -4.0, 6.04], ["Al", 12.14, -1.99, 6.03], ["Al", 6.11, -10.14, 8.01], ["Al", 8.08, -8.1, 8.01], ["Al", 10.12, -6.04, 7.94], ["Al", 2.05, -2.03, -0.02], ["Al", 4.06, -0.03, -0.02], ["Al", 6.07, 1.89, -0.01], ["Al", 2.0, -4.0, 1.96], ["Al", 4.07, -2.02, 1.99], ["Al", 6.08, -0.01, 2.03], ["Al", 4.04, -3.91, 4.03], ["Al", 4.06, -6.05, 6.16], ["Al", 4.05, -8.11, 7.95], ["Al", 14.17, 5.91, 0.01]]}, "run_times": ["relaxations with the learned potential PET-MAD, and not DFT, 5 runs (59 to 214 atoms): 28 to 49 s each on 4 vCPUs (AMD EPYC, Intel Xeon).", "PBEsol relaxation, in VASP, 4 runs (208 to 214 atoms): 385 to 975 s each on 32 vCPUs (AMD EPYC).", "r²SCAN single point with optical matrix elements, in VASP, 6 runs (208 to 214 atoms): 812 to 2,122 s each on 32 vCPUs (AMD EPYC, Intel Xeon).", "PBEsol single point with optical matrix elements, in VASP, 6 runs (208 to 214 atoms): 321 to 986 s each on 32 vCPUs (AMD EPYC, Intel Xeon).", "LDA single point with optical matrix elements, in VASP, 6 runs (208 to 214 atoms): 353 to 1,061 s each on 32 vCPUs (AMD EPYC, Intel Xeon)."]}